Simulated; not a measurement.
{"formula": "MnAl2", "space_group": "Cmcm", "property": "surface energy and work function", "of": {"face": "(0 1 0)", "termination": "Al, with Mn at 0.15 Å beneath it as cut"}, "method": {"name": "r²SCAN on a slab", "program": "dft", "known_error": "In our r²SCAN tests on four faces of Fe and Ni, work functions were 0.25 to 1.0 eV too low, and Fe's mean surface energy matched measurement; other magnets' are untested."}, "notes": ["The slab was started in the crystal's magnetic order, and no other was tried at the face.", "The surface stress is rough: in our test on one face of a metal, it went from 0.8 to 1.9 N/m with the mesh and the thickness.", "The moments are sizes, for each element's outermost atoms, however deep those lie. Each is within a sphere whose radius is about 0.4 of its atom's shortest bond, so a change in that bond at the face changes the value by that alone.", "The cut breaks 28.4 Mn–Al (2.73 Å), 14.2 Al–Al (2.63 Å) and 14.2 Mn–Mn (2.85 Å) bonds per nm², for the two new faces together.", "The slab is bare and stoichiometric. A learned potential (PET-OMat) chose its cut and starting positions, from which r²SCAN relaxed it. A reconstruction may have been missed, and no other thickness was tried.", "The remaining notes are on the crystal's structure and ground state.", "r²SCAN can give a metal moments that are too large, or that the real one lacks, and can choose the wrong order."], "values": {"surface_energy_J_per_m2": 1.69, "work_function_eV": 4.44, "tensile_surface_stress_averaged_over_directions_N_per_m": 1.5, "outer_atoms_move_out_from_slab_middle_A": {"Al": 0.12}, "moment_within_spheres_of_topmost_atoms_μB": {"Mn": 3.34}, "their_moment_within_spheres_in_the_crystal_μB": {"Mn": 2.96}}, "structure": {"cell": {"a": 3.745, "b": 12.027, "c": 3.76}, "sites": [["Mn", "4c", 0, 0.089, 0.25], ["Al", "4c", 0, 0.4238, 0.25], ["Al", "4c", 0, 0.7497, 0.25]], "relaxed_in": "r²SCAN", "starting_structure": "a calculated one from the Alexandria database", "slab": {"atoms": 12, "thickness_A": 12.0, "surface_cell": {"a": 3.75, "b": 3.76, "gamma": 90.0}}}, "ground_state": {"method": "r²SCAN", "program": "dft", "energy_above_hull_meV_per_atom": 0, "magnetic_order": "antiferromagnetic"}, "run_times": {"this_property": ["The learned potential PET-OMat, first guess at the structure, which DFT may not use (12 atoms): 10 s on 4 vCPUs (AMD EPYC).", "The learned potential PET-OMat, screening and relaxations of candidate slabs, 3 runs (at most 96 atoms): from 35 s (1 face) to 2.9 min (13 faces) on 16 vCPUs (AMD EPYC), summing to 4.4 min.", "r²SCAN relaxation in a fixed cell, 3 runs (spin-polarised, cell with vacuum): from 16 s (12 atoms, 100 k-points, 5 steps) to 71 s (60 atoms, 21 k-points, 5 steps) on 16 vCPUs (AMD EPYC), summing to 1.8 min.", "r²SCAN single point, 6 runs (spin-polarised): from 16 s (12 atoms, 225 k-points, cell with vacuum) to 3.1 min (60 atoms, 44 k-points, cell with vacuum) on 16 vCPUs (AMD EPYC), summing to 6.4 min.", "Together these used 3.4 vCPU-hours.", "These runs were for 3 cuts of its faces together."]}}